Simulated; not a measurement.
{"formula": "C21H48N3NaZn", "space_group": "P1", "property": "Bader charges", "method": {"name": "r²SCAN+rVV10, with Bader's analysis of the density", "program": "our DFT code", "known_error": "In our tests on over 100 crystals, our DFT code's and VASP's mean charges of an element differed by 0.01 e in the median, and by about 0.3 e at most, in perchlorates, where our DFT code's match a calculation with all the electrons."}, "notes": ["Sites are numbered by element in the order of the structure's list, and are given only where an element's atoms differ by 0.05 e or more.", "A Bader charge is not an oxidation state: in a salt it's usually smaller, and in an alloy it also counts how the atoms share the space.", "Our own script averages the atoms' charges, and gives any maximum of the density on a bond between two like atoms of a non-metal or metalloid to those atoms.", "The remaining notes are on the crystal's structure and ground state.", "In a crystal of molecules, the gap in r²SCAN+rVV10 was typically 35 to 45% narrower than by G₀W₀ in our tests."], "values": {"mean_charges_e": {"Na": 0.86, "Zn": 0.87, "C": 0.11, "N": -1.15, "H": -0.01}, "charges_of_unlike_sites_e": {"C1": 0.01, "C2": 0.3, "C3": 0.41, "C4": -0.02, "C5": -0.03, "C6": -0.02, "C7": -0.02, "C8": -0.19, "C9": -0.19, "C10": -0.01, "C11": -0.03, "C12": -0.02, "C13": 0.31, "C14": 0.01, "C15": 0.33, "C16": 0.32, "C17": 0.33, "C18": -0.02, "C19": 0.02, "C20": 0.41, "C21": 0.32, "N1": -1.23, "N2": -1.11, "N3": -1.11, "H1": 0.03, "H2": -0.01, "H3": 0.01, "H4": -0.02, "H5": -0.03, "H6": 0.03, "H7": -0.05, "H8": -0.04, "H9": -0.03, "H10": 0.02, "H11": -0.03, "H12": -0.04, "H13": -0.05, "H14": -0.01, "H15": -0.03, "H16": 0.02, "H17": -0.02, "H18": -0.02, "H19": -0.03, "H20": -0.01, "H21": -0.04, "H22": -0.03, "H23": -0.04, "H24": 0.0, "H25": -0.03, "H26": -0.03, "H27": -0.02, "H28": -0.03, "H29": 0.03, "H30": 0.03, "H31": -0.01, "H32": 0.01, "H33": 0.01, "H34": 0.02, "H35": -0.04, "H36": 0.01, "H37": 0.0, "H38": 0.02, "H39": 0.01, "H40": -0.03, "H41": 0.02, "H42": -0.03, "H43": 0.03, "H44": 0.03, "H45": 0.01, "H46": 0.0, "H47": -0.05, "H48": -0.04}, "mean_basin_volumes_Å3": {"Na": 9.7, "Zn": 15.4, "C": 8.7, "N": 11.5, "H": 7.3}}, "structure": {"cell": {"a": 8.084, "b": 9.426, "c": 9.52, "alpha": 61.42, "beta": 78.82, "gamma": 74.48}, "sites": [["Na", "1a", 0.0123, 0.0036, -0.0059], ["Zn", "1a", 0.2472, 0.6098, 0.1367], ["C", "1a", 0.0321, 0.9282, 0.3689], ["C", "1a", 0.118, 0.3389, 0.7725], ["C", "1a", 0.157, 0.7976, 0.3264], ["C", "1a", 0.1682, 0.2854, 0.3873], ["C", "1a", 0.2888, 0.9042, 0.8096], ["C", "1a", 0.3239, 0.8556, 0.2437], ["C", "1a", 0.3274, 0.6353, 0.8104], ["C", "1a", 0.3204, 0.3676, 0.2952], ["C", "1a", 0.3509, 0.7191, 0.9063], ["C", "1a", 0.4361, 0.2612, 0.2195], ["C", "1a", 0.4225, 0.365, 0.4163], ["C", "1a", 0.5431, 0.6895, 0.9215], ["C", "1a", 0.6182, 0.0963, 0.916], ["C", "1a", 0.7895, 0.8182, 0.3523], ["C", "1a", 0.7846, 0.2905, 0.7153], ["C", "1a", 0.7977, 0.0337, 0.7147], ["C", "1a", 0.8079, 0.3758, 0.8086], ["C", "1a", 0.8535, 0.6425, 0.2087], ["C", "1a", 0.8626, 0.8737, 0.4495], ["C", "1a", 0.9256, 0.6932, 0.3102], ["C", "1a", 0.9639, 0.3808, -0.0058], ["N", "1a", 0.0808, 0.7565, 0.2271], ["N", "1a", 0.7804, 0.1151, 0.816], ["N", "1a", 0.9687, 0.306, 0.8894], ["H", "1a", 0.0855, 0.3353, 0.05], ["H", "1a", 0.0921, 0.9532, 0.4464], ["H", "1a", 0.1078, 0.4716, 0.6914], ["H", "1a", 0.0936, 0.2738, 0.3103], ["H", "1a", 0.0797, 0.3547, 0.4457], ["H", "1a", 0.1331, 0.2749, 0.6995], ["H", "1a", 0.1539, 0.9363, 0.782], ["H", "1a", 0.1885, 0.6874, 0.4427], ["H", "1a", 0.1922, 0.6584, 0.7887], ["H", "1a", 0.2342, 0.2954, 0.8358], ["H", "1a", 0.2122, 0.1592, 0.4815], ["H", "1a", 0.3006, 0.9672, 0.1292], ["H", "1a", 0.3051, 0.9735, 0.8698], ["H", "1a", 0.3633, 0.9531, 0.692], ["H", "1a", 0.3697, 0.2533, 0.1342], ["H", "1a", 0.3825, 0.8861, 0.3173], ["H", "1a", 0.3487, 0.4396, 0.4759], ["H", "1a", 0.3727, 0.5013, 0.8717], ["H", "1a", 0.4, 0.6813, 0.6911], ["H", "1a", 0.4177, 0.7612, 0.2183], ["H", "1a", 0.4601, 0.2376, 0.5115], ["H", "1a", 0.4787, 0.1332, 0.3118], ["H", "1a", 0.5527, 0.3084, 0.1553], ["H", "1a", 0.5076, 0.1532, 0.8415], ["H", "1a", 0.5418, 0.4105, 0.3601], ["H", "1a", 0.5693, 0.7552, 0.9808], ["H", "1a", 0.5988, 0.5591, 0.991], ["H", "1a", 0.6155, 0.7329, 0.8022], ["H", "1a", 0.6027, 0.153, 0.9955], ["H", "1a", 0.6159, 0.9658, 0.9902], ["H", "1a", 0.6766, 0.7647, 0.4187], ["H", "1a", 0.665, 0.3575, 0.6532], ["H", "1a", 0.6865, 0.0809, 0.6426], ["H", "1a", 0.7013, 0.3694, 0.9002], ["H", "1a", 0.7443, 0.9256, 0.2407], ["H", "1a", 0.7355, 0.5959, 0.2664], ["H", "1a", 0.7685, 0.9722, 0.4678], ["H", "1a", 0.8065, 0.9011, 0.789], ["H", "1a", 0.8004, 0.508, 0.7254], ["H", "1a", 0.8235, 0.7482, 0.0921], ["H", "1a", 0.8595, 0.3489, 0.0885], ["H", "1a", 0.886, 0.7702, 0.5692], ["H", "1a", 0.8893, 0.2991, 0.6218], ["H", "1a", 0.9138, 0.0541, 0.6332], ["H", "1a", 0.9437, 0.5164, 0.9275], ["H", "1a", 0.9466, 0.546, 0.1863], ["H", "1a", 0.9555, 0.5824, 0.4265], ["H", "1a", 1.0081, 0.0446, 0.2581]], "relaxed_in": "r²SCAN+rVV10", "starting_structure": "a measured one from the Crystallography Open Database"}, "ground_state": {"method": "r²SCAN+rVV10", "program": "our DFT code", "energy_above_hull_meV_per_atom": 105, "magnetic_order": "none"}, "notes_on_the_results": {"notes": ["The basins leave out 3% of the cell, where the density is under 0.001 electrons per bohr³.", "The remaining notes are on the crystal's structure and ground state.", "Its volume ends 7% smaller than in the measured structure from which it began. The calculation leaves out thermal and zero-point expansion."]}, "run_times": {"this_property": ["Our DFT code, r²SCAN+rVV10 single point with Bader charges (74 atoms, 64 k-points): 39 s on 16 vCPUs (AMD EPYC)."]}}